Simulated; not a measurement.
{"formula": "Ca2NbWN5", "space_group": "Cmc2_1", "property": "Bader charges", "method": {"name": "r²SCAN, with Bader's analysis of the density", "program": "our DFT code", "known_error": "In our tests on over 100 crystals, our DFT code's and VASP's mean charges of an element differed by 0.01 e in the median, and by about 0.3 e at most, in perchlorates, where our DFT code's match a calculation with all the electrons."}, "notes": ["Sites are numbered by element in the order of the structure's list, and are given only where an element's atoms differ by 0.05 e or more.", "A Bader charge is not an oxidation state: in a salt it's usually smaller, and in an alloy it also counts how the atoms share the space.", "Our own script averages the atoms' charges, and gives any maximum of the density on a bond between two like atoms of a non-metal or metalloid to those atoms.", "The values leave out spin–orbit coupling.", "The remaining notes are on the crystal's structure and ground state.", "The gap in r²SCAN is typically 20 to 30% too narrow, by our tests."], "structure": {"cell": {"a": 3.298, "b": 13.641, "c": 10.892}, "sites": [["Ca", "4a", 0, 0.0937, 0], ["Ca", "4a", 0, 0.1448, 0.3408], ["Nb", "4a", 0, 0.2271, 0.6178], ["W", "4a", 0, 0.4465, 0.2276], ["N", "4a", 0, 0.0441, 0.6389], ["N", "4a", 0, 0.2778, 0.0076], ["N", "4a", 0, 0.3137, 0.261], ["N", "4a", 0, 0.3587, 0.6596], ["N", "4a", 0, 0.4961, 0.8764]], "relaxed_in": "r²SCAN", "starting_structure": "a calculated one from the Alexandria database"}, "values": {"mean_charges_e": {"Ca": 1.53, "Nb": 2.3, "W": 2.43, "N": -1.56}, "charges_of_unlike_sites_e": {"N1": -1.54, "N2": -1.62, "N3": -1.52, "N4": -1.58, "N5": -1.52}, "mean_basin_volumes_Å3": {"Ca": 12.1, "Nb": 10.8, "W": 11.2, "N": 15.3}}, "ground_state": {"method": "r²SCAN", "program": "our DFT code", "energy_above_hull_meV_per_atom": 41, "magnetic_order": "none"}, "run_times": {"this_property": ["Our DFT code, r²SCAN single point with Bader charges (18 atoms, 180 k-points): 43 s on 4 vCPUs (AMD EPYC)."]}}